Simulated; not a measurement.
{"formula": "CuAu5Al4", "space_group": "Immm", "property": "optical response and colour of a metal", "method": {"name": "r²SCAN", "program": "dft", "known_error": "In our tests on 21 metals, its reflectance near 633 nm missed the measured one by 4 percentage points in the median, but by 19 to 28 in copper, TiN and AuAl₂, and in an earlier test by 38 in VN."}, "notes": ["The spectrum is that of independent particles, without local fields or spin–orbit coupling. The free electrons' damping isn't calculated, but taken as 0.1 eV. The transitions between bands are smeared by 0.1 eV, and their lifetimes, which would smooth peaks and dips, are left out.", "A reflectance is a flat surface's at normal incidence, and the colour is that of its mirror reflection in daylight. They and ε are means over polarisations. The film is free-standing and has that mean ε, and the sunlight is AM1.5G. The sphere is far smaller than the wavelength, and a value for a range is a mean over photon energy.", "r²SCAN puts the filled d bands of Au too high, so any transitions from them begin too low, in a true metal by some tenths of an eV.", "The lowest plasmon is taken as the first energy at which ε₁ rises through zero with an ε₂ under 2, or under 5 if that zero is sharp. The strongest peak of energy loss can lie far higher. Over 8 eV ε₁ often grazes zero, so the plasmon can be many eV wide, and another zero could have counted. Its energy hasn't been tested against measurement."], "structure": {"cell": {"a": 4.101, "b": 7.811, "c": 10.418}, "sites": [["Cu", "2a", 0, 0, 0], ["Au", "2c", 0.5, 0.5, 0], ["Au", "8l", 0, 0.3158, 0.3463], ["Al", "4g", 0, 0.309, 0], ["Al", "4i", 0, 0, 0.2457]], "relaxed_in": "r²SCAN", "starting_structure": "a calculated one from the Alexandria database"}, "values": {"unscreened_plasma_energy_of_free_electrons_eV": 6.67, "least_unscreened_plasma_energy_over_polarisations_eV": 5.73, "polarisation_of_plasmon_and_onset": "along a", "lowest_plasmon_eV": 13.03, "interband_onset_eV": null, "reflectance_percent": {"450 nm": 63, "550 nm": 67, "633 nm": 66, "650 nm": 66}, "permittivity_at_633_nm": {"ε1": -8.7, "ε2": 20}, "interband_ε2": {"0.5 eV": 61, "0.75 eV": 42, "1 eV": 28, "1.25 eV": 26, "1.5 eV": 24, "2 eV": 20, "3 eV": 11, "5 eV": 4.7}, "plasmonic_quality_−ε1/ε2_at_633_nm": 0.44, "colour_CIELAB": {"L*": 85, "a*": -1, "b*": 2, "C*": 2}, "sunlight_absorbed_by_an_opaque_piece_percent": 29, "daylight_through_a_10_nm_film_percent": 22, "width_of_hyperbolic_range_eV": 0.0, "absorption_of_a_small_sphere_in_water_um2_per_um3": {"400 to 700 nm": 16, "700 to 1350 nm": 3.8}, "mean_interband_ε2_from_800_to_2500_nm": 34}, "ground_state": {"method": "r²SCAN", "program": "dft", "energy_above_hull_meV_per_atom": 79, "magnetic_order": "none"}, "notes_on_the_results": {"notes": ["The free electrons' plasma energy is 6.67 eV (7.9 along a, 6.2 along b and 5.7 along c). The plasmon is given for light polarised along a, where the crystal conducts best. That polarisation's ε₁ first rises through zero at 8.41 eV, but with an ε₂ of 3.0 that is too damped to count as a plasmon. With such a loss a zero counts only if its width is under a fifth of its energy, and this one's width is more than that energy. The lowest zero that is sharp, or has little loss, is the plasmon at 13.03 eV.", "For light polarised along a, the ε₂ of the transitions between bands is already over 1 at 0.3 eV, the lowest energy that is looked at, so no onset is given. A clear window, in which it stays under 1 just above the plasmon, is looked for only where the plasmon lies under 5 eV.", "At 633 nm, by axis, ε is −15 + 12i along a, 0.57 + 23i along b and −11 + 25i along c. Depending on the polarisation, it reflects 75% along a, 55% along b and 67% along c, a contrast of 20 points.", "The absorption of a small sphere of it in water has no strong, clear peak between 0.5 and 5 eV, but rises to 107 μm² per μm³ by 5 eV. The sphere's plasmon needs ε₁ near −3.5 and a small ε₂.", "From 1.89 eV to 2.06 eV, ε₁ is negative for one polarisation and positive for another. But to count as hyperbolic it has to be larger in size than ε₂ in both, and no such range is 0.05 eV wide. Within that stretch it comes nearest at 1.97 eV, where ε is −15 + 12i along a, 0.58 + 23i along b and −11 + 25i along c."]}, "run_times": {"this_property": ["r²SCAN single point with independent-particle optics (10 atoms, 432 k-points, 216-point k-mesh for the optics, 115 bands, k·p interpolation between the k-points): 85 s on 4 vCPUs (AMD EPYC)."]}}